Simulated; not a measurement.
{"formula": "NiBiAs", "space_group": "P2_1/c", "property": "orbital make-up of the electronic states", "method": {"name": "r²SCAN, with Löwdin's projections of the states", "program": "our DFT code", "known_error": "In our tests on 61 crystals, our DFT code and VASP agreed within 0.05 eV on a centre and 1 point on a share nine times in ten, but another choice of orbitals often changes a share by 10 to 60% of itself, and typically moves a centre by 0.1 eV, or by 0.3 for an early metal's d and 0.7 for a metal's p."}, "notes": ["Our DFT code projects the states on free atoms' orbitals, made orthogonal by Löwdin's method, and our own script averages over energy, so counts and shares are approximate.", "A shell's centre is the mean energy of the middle 80% of its filled states, over all its element's atoms, and its marks are the means around their 10% and 90% points. Its count includes its share of the bonds, so a formally empty shell has one too.", "Energies are from the Fermi level, and states are counted down to −12 eV, or −17 for Bi 6s, Bi 6p, As 4s and As 4p. A shell may have gaps between its marks, so its centre is a mean and needn't be a level. Weight in a distant band can pull a mark far out, and the centre too.", "Densities of states are of both spins, and are converged to about 5%, except beside narrow peaks and in dips. Those at the Fermi level are averaged over about 0.1 eV, so beside a steep edge they take in its tail.", "The rest of the states lies in shells that aren't named, such as most elements' outer s, or in no orbital, as between the atoms. Most metals' empty p shells aren't projected on, so their neighbours' counts and shares take in part of that weight.", "These states are calculated without spin–orbit coupling, which would split Bi 6p."], "values": {"filled_shells": {"Ni 3d": {"electrons_per_atom": 8.8, "centre_eV": -2.43, "lower_mark_eV": -3.9, "upper_mark_eV": -1.3}, "Bi 6s": {"electrons_per_atom": 1.9, "centre_eV": -11.1, "lower_mark_eV": -13.2, "upper_mark_eV": -6.1}, "Bi 6p": {"electrons_per_atom": 3.0, "centre_eV": -3.39, "lower_mark_eV": -7.8, "upper_mark_eV": -1.0}, "As 4s": {"electrons_per_atom": 1.8, "centre_eV": -11.26, "lower_mark_eV": -13.1, "upper_mark_eV": -6.2}, "As 4p": {"electrons_per_atom": 3.6, "centre_eV": -3.67, "lower_mark_eV": -6.6, "upper_mark_eV": -1.0}}, "states_at_the_fermi_level_per_eV_per_atom": 0.43, "mean_states_per_eV_per_atom_in_ranges_from_the_fermi_level": {"−1.5 to 0 eV": 0.51, "−0.3 to 0 eV": 0.43, "0 to 0.3 eV": 0.48, "0 to 1.5 eV": 0.47}, "shares_at_the_fermi_level_percent": {"Ni 3d": 39, "As 4p": 28, "Bi 6p": 22, "Bi 6s": 4, "As 4s": 3, "the rest": 4}, "states_at_the_fermi_level_per_eV_per_atom_of_its_element": {"Ni 3d": 0.5, "Bi 6s": 0.051, "Bi 6p": 0.29, "As 4s": 0.044, "As 4p": 0.36}}, "structure": {"cell": {"a": 6.443, "b": 6.315, "c": 6.469, "beta": 115.62}, "sites": [["Ni", "4e", 0.1947, 0.0206, 0.1994], ["Bi", "4e", 0.3476, 0.6363, 0.1333], ["As", "4e", 0.1472, 0.1412, 0.8364]], "relaxed_in": "r²SCAN", "starting_structure": "a calculated one from the Alexandria database"}, "ground_state": {"method": "r²SCAN", "program": "our DFT code", "energy_above_hull_meV_per_atom": 83, "magnetic_order": "none"}, "notes_on_the_results": {"notes": ["Within 1.5 eV of the Fermi level the density of states, per eV and atom and averaged over about 0.1 eV, is highest (0.83) at the lower end of that range. Within 1.5 eV of the Fermi level it is lowest (0.32) at −0.75 eV."]}, "run_times": {"this_property": ["Our DFT code, r²SCAN single point with density of states (12 atoms, 6×6×6 k-mesh, 1,452-point k-mesh for the density of states): 90 s on 16 vCPUs (Intel Xeon)."]}}